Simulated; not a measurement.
{"formula": "PtIrO4", "space_group": "Cmmm", "property": "altermagnetism and spin splitting", "method": {"name": "r²SCAN", "program": "dft", "known_error": "Its classing of a given order agreed with a second analysis for all 137 antiferromagnets in our tests, so it is as sure as the calculated order and structure."}, "notes": ["These values belong to the calculated collinear order, which may well not be the real one, and another order would have others.", "The values leave out spin–orbit coupling.", "The remaining notes are on the crystal's structure and ground state.", "Without a U, r²SCAN can turn an insulating oxide or halide with moments into a metal.", "The magnetic orders were compared without spin–orbit coupling, which is strong on Ir, and can change which is lowest.", "r²SCAN can give a metal moments that are too large, or that the real one lacks, and can choose the wrong order."], "caution": "The crystal's structure or ground state is in some doubt; see the notes after the results.", "structure": {"cell": {"a": 6.379, "b": 6.394, "c": 3.179}, "sites": [["Pt", "2a", 0, 0, 0], ["Ir", "2c", 0.5, 0, 0.5], ["O", "4h", 0.1942, 0, 0.5], ["O", "4i", 0, 0.3106, 0]], "relaxed_in": "r²SCAN", "starting_structure": "a calculated one, made by putting other elements into a structure from the Materials Project or the Crystallography Open Database and relaxing it with the learned potential PET-OMat"}, "values": {"is_altermagnet": false, "largest_spin_moment_within_a_sphere_μB": 0.38}, "ground_state": {"method": "r²SCAN", "program": "dft", "energy_above_hull_meV_per_atom": 29, "magnetic_order": "antiferromagnetic", "kind_of_order_is_decided_in_this_method": false}, "notes_on_the_results": {"notes": ["In the calculated order, spins are parallel out to 3.18 Å, and opposed in all of the Ir–Ir pairs at 4.52 Å and in all at 5.52 Å. The real crystal's pattern can be another.", "It isn't an altermagnet, since a translation takes one spin's atoms to the other's, which makes the two spins' bands the same at every k-point. None of the orders that were searched is one.", "The remaining notes are on the crystal's structure and ground state.", "The magnetic order is undecided, since the lowest states are too close to rank with confidence.", "Spin–orbit coupling takes the ground state's density of states at the Fermi level from 0.32 to 0.40 per eV per atom."]}}